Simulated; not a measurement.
{"formula": "Ag2ZnGeTe4", "space_group": "I-4", "property": "electric field gradients and quadrupole couplings", "method": {"name": "r²SCAN+rVV10", "program": "dft", "known_error": "In our tests on 74 crystals, 83 quadrupole couplings of various elements lay typically 10% from the measured ones, and within 25% four times in five, though small ones can be far off."}, "notes": ["The gradients are for atoms at rest. Vzz is the tensor's principal value of largest size. A coupling is the size of eQVzz/h, for the isotope's tabulated quadrupole moment Q (Stone, IAEA, INDC(NDS)-0833, 2021). A site's number counts its element's sites in the structure's order.", "Spin–orbit coupling is left out, which can move the gradients at and beside Te. In our tests it moved some heavy elements' by next to nothing, and Bi's in Bi₂Se₃ by over half.", "The remaining notes are on the crystal's structure and ground state.", "The ground state's two gaps alone don't show whether spin–orbit coupling has inverted the bands.", "r²SCAN+rVV10 puts Cu's and Ag's filled d levels too high, so such a compound's gap is typically 0.6 to 1.1 eV too narrow, and can close.", "With spin–orbit coupling a gap in r²SCAN+rVV10 is usually too narrow, unless the bands are inverted, so it needn't be nearer the real one than the gap without."], "values": {"sites": {"Ag1": {"Vzz_1e21_V_per_m2": 0.95, "asymmetry": 0.0}, "Ag2": {"Vzz_1e21_V_per_m2": 4.38, "asymmetry": 0.0}, "Zn": {"Vzz_1e21_V_per_m2": -0.18, "asymmetry": 0.0, "Vzz_axis": "along c", "isotope": "67Zn", "quadrupole_coupling_size_MHz": 0.53, "highest_NQR_line_MHz": 0.159}, "Ge": {"Vzz_1e21_V_per_m2": 0.034, "asymmetry": 0.0, "isotope": "73Ge", "quadrupole_coupling_size_MHz": 0.161, "highest_NQR_line_MHz": 0.027}, "Te": {"Vzz_1e21_V_per_m2": 45.4, "asymmetry": 0.31}}}, "structure": {"cell": {"a": 6.32, "c": 12.007}, "sites": [["Ag", "2a", 0, 0, 0], ["Ag", "2c", 0, 0.5, 0.25], ["Zn", "2b", 0, 0, 0.5], ["Ge", "2d", 0, 0.5, 0.75], ["Te", "8g", 0.2305, 0.2535, 0.6242]], "relaxed_in": "r²SCAN+rVV10", "starting_structure": "a calculated one, made by putting other elements into a structure from the Materials Project or the Crystallography Open Database and relaxing it with the learned potential PET-OMat"}, "ground_state": {"method": "r²SCAN+rVV10", "program": "dft", "energy_above_hull_meV_per_atom": 0, "magnetic_order": "none"}, "run_times": {"this_property": ["r²SCAN+rVV10 single point with electric field gradients (8 atoms, 147 k-points): 20 s on 4 vCPUs (AMD EPYC)."]}}